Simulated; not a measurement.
{"formula": "RbVO3", "space_group": "Pbcm", "property": "Seebeck coefficient against doping and temperature", "of": {"carriers": "electrons"}, "method": {"name": "Boltzmann equation at a constant relaxation time, on HSE06's bands with spin–orbit coupling", "program": "The DFT code and BoltzTraP2 26.3.1", "known_error": "In our only tests with gaps over 1 eV in r²SCAN, on three oxides and TiCoSb, whose gaps reach 2.2 eV, it fell short of all 14 measured coefficients, typically by a third. Our tests had bands that were fitted to HSE06's levels at fewer k-points. Our checks add no k-points between the lines that a note describes, so a value can occasionally be off by several times what they show, above all where many bands cross near an edge, as in a supercell."}, "notes": ["Each mass is that of one parabolic band with as many electrons and the same conductivity or Seebeck coefficient.", "While one sign of carrier conducts, the coefficient depends on how the relaxation time changes with energy, and not on its length. The second set of values has scattering in proportion to the density of states, which in doped crystals missed measurements by more, nearly always falling short, and sometimes had the wrong sign.", "Doping only moves the Fermi level in the static crystal's bands, which is crude at 10²¹ per cm³. Phonon drag and polarons are left out, and whether the crystal can be so doped or so heated isn't calculated.", "The remaining notes are on the crystal's structure and ground state.", "In a chromate or an alkali metal's vanadate, the gap in r²SCAN can be too wide, as four were by 15 to 23% in our tests."], "caution": "Some of these results are doubtful; see the notes after them.", "values": {"net_doping_per_cm3": [1e+18, 1e+19, 1e+20, 1e+21], "seebeck_coefficient_microvolt_per_K": {"300 K": [-728, -530, -336, -170], "600 K": [-816, -618, -420, -225], "900 K": [-841, -642, -444, -244]}, "seebeck_coefficient_with_scattering_by_density_of_states_microvolt_per_K": {"300 K": [-652, -454, -262, -123], "600 K": [-799, -601, -405, -226], "900 K": [-849, -650, -452, -259]}, "seebeck_coefficient_by_axis_microvolt_per_K": {"a": {"300 K": [-671, -473, -276, -88], "600 K": [-750, -552, -354, -161], "900 K": [-807, -609, -411, -221]}, "b": {"300 K": [-730, -532, -340, -189], "600 K": [null, null, null, null], "900 K": [null, null, null, null]}, "c": {"300 K": [-733, -535, -341, -173], "600 K": [-818, -619, -421, -226], "900 K": [-841, -642, -444, -244]}}, "conductivity_over_relaxation_time_1e18_per_ohm_m_s": {"300 K": [0.0052, 0.052, 0.51, 4.1], "600 K": [0.004, 0.04, 0.39, 3.8], "900 K": [0.0036, 0.036, 0.36, 3.5]}, "conductivity_over_relaxation_time_by_axis_1e18_per_ohm_m_s": {"a": {"300 K": [0.0011, 0.011, 0.11, 0.68], "600 K": [0.0005, 0.005, 0.049, 0.39], "900 K": [0.00036, 0.0036, 0.035, 0.31]}, "b": {"300 K": [0.0015, 0.015, 0.14, 1.2], "600 K": [null, null, null, null], "900 K": [null, null, null, null]}, "c": {"300 K": [0.013, 0.13, 1.3, 11], "600 K": [0.01, 0.1, 1.0, 9.7], "900 K": [0.0093, 0.093, 0.92, 9.0]}}, "fermi_level_above_the_conduction_band_bottom_eV": {"300 K": [-0.15, -0.09, -0.03, 0.04], "600 K": [-0.37, -0.25, -0.13, 0.0], "900 K": [-0.6, -0.42, -0.24, -0.05]}, "conductivity_mass_in_electron_masses": {"300 K": [5.4, 5.4, 5.6, 6.8], "600 K": [7.1, 7.1, 7.2, 7.5], "900 K": [7.8, 7.8, 7.8, 8.0]}, "seebeck_mass_in_electron_masses": {"300 K": [6.2, 6.2, 6.3, 7.3], "600 K": [6.1, 6.1, 6.1, 6.0], "900 K": [4.9, 4.9, 4.9, 4.6]}, "highest_power_factor_over_relaxation_time_1e10_W_per_m_K2_s": {"300 K": 12, "600 K": 19, "900 K": 21}, "doping_at_that_power_factor_per_cm3": {"300 K": 1e+21, "600 K": 1e+21, "900 K": 1e+21}, "seebeck_coefficient_at_that_power_factor_microvolt_per_K": {"300 K": -170, "600 K": -225, "900 K": -244}, "gap_of_these_bands_eV": 4.68}, "structure": {"cell": {"a": 5.303, "b": 11.381, "c": 5.702}, "sites": [["Rb", "4d", 0.068, 0.1009, 0.25], ["V", "4d", 0.4666, 0.8346, 0.25], ["O", "4c", 0.4318, 0.25, 0], ["O", "4d", 0.1579, 0.8497, 0.25], ["O", "4d", 0.3975, 0.4633, 0.25]], "relaxed_in": "r²SCAN", "starting_structure": "a measured one from the Crystallography Open Database"}, "ground_state": {"method": "r²SCAN", "program": "dft", "energy_above_hull_meV_per_atom": 0, "magnetic_order": "none"}, "notes_on_the_results": {"notes": ["The electrons are so heavy that they may hop rather than move in bands, which the calculation assumes.", "HSE06's levels were calculated at every k-point. A rough fit to them, from r²SCAN's bands, served only to choose the first of those k-points.", "The bands have a gap of 4.68 eV, against a gap of 3.45 eV in r²SCAN with spin–orbit coupling.", "Within 0.3 eV of their bottom, the conduction bands have minima at the zone-boundary point k = (0.5, 0, 0) (one valley) and at the zone-boundary point k = (0.5, 0.5, 0) (one valley, 0.04 eV higher). Here k is in the reciprocal axes of the conventional cell. Valleys with a barrier of under 15 meV between them count as one. Where two bands cross, the interpolation can make the crossing look like a valley.", "The sums count the calculated bands' states within 1.2 eV of the band edges, with BoltzTraP2's limit on the Fermi function's argument (fd._FD_XMAX) set to 60. For the second set, our script finds the mean squared velocity at each energy in bins of 0.005 meV, on up to eight randomly shifted k-meshes.", "BoltzTraP2 interpolated the bands from 432 k-points that symmetry leaves distinct, and misses further points near the edges by about 1 meV. The crystal's lattice planes lie up to 11.4 Å apart, so each k-point near a band edge was put on a line of 16 across the zone, at right angles to those planes. As a check, the sums were repeated with lines of half as many, and with a Fourier series that is smoother from one line to the next, each time with other random shifts. That changes the given tables of Seebeck coefficients and conductivities by 5% or less, with a coefficient's size taken as at least 86 μV/K and at most 500. Any that it changes by over 5%, or doesn't give, is null, as is an axis's coefficient wherever its conductivity is. So is any mass or power factor that rests on one, or itself changes by over 10%, or whose best doping isn't settled.", "The values without an axis are for grains of all orientations side by side. It can conduct under 5% as well along a as it does at best, so the coefficient there is of little use.", "The highest power factor is sought among the dopings of 10¹⁷ to 10²¹ per cm³ that give the coefficient the carriers' own sign, and leave the Fermi level within 0.5 eV of the gap. At 300, 600 and 900 K it is still rising at one of those limits.", "The remaining notes are on the crystal's structure and ground state.", "Learned potentials relaxed some other structures of this formula and put them higher, and DFT didn't calculate them, so one may still be lower."]}, "run_times": {"this_property": ["r²SCAN+SOC single point with band energies, 6 runs (20 atoms, 24 k-points): from 8 s (bands at 8 k-points) to 33 s (bands at 50 k-points) on 16 vCPUs, summing to 2.1 min.", "Gaussian-process model of a hybrid's correction to the bands, 4 runs: 1 to 3 s each on 4 vCPUs (Intel Xeon), summing to 8 s.", "HSE06+SOC single point with band energies, 6 runs (20 atoms, 18 k-points, light settings): from 47 s (bands at 6 k-points) to 93 s (bands at 9 k-points) on 32 vCPUs (AMD EPYC), summing to 6.4 min.", "HSE06+SOC single point with band energies, 9 runs (20 atoms, 18 k-points, light settings): from 5.4 min to 20 min (both of those: bands at 55 k-points) on 32 vCPUs (Intel Xeon), summing to 86 min.", "BoltzTraP2, band interpolation and Boltzmann transport, 3 runs (20 atoms, 20 bands): from 32 s (240 irreducible k-points) to 44 s (432 irreducible k-points) on 4 vCPUs (Intel Xeon), summing to 1.8 min.", "BoltzTraP2, band interpolation and search for valleys (20 atoms, 20 bands, 100 irreducible k-points): 3 s on 4 vCPUs (Intel Xeon).", "Together these used 50 vCPU-hours."]}}